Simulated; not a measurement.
{"formula": "La2OBr3", "space_group": "C2/m", "property": "band gap", "method": {"name": "HSE06, without phonons or spin–orbit coupling, but for the values that name the coupling", "program": "dft", "known_error": "In our tests on 150 semiconductors to which it gave 1 to 4 eV, HSE06 missed the measured gap by 0.3 eV on average, and was up to about 1 eV too narrow in ionic ones."}, "notes": ["Coordinates of k are in the reciprocal axes of the conventional cell."], "caution": "The crystal's structure or ground state is in some doubt; see the notes after the results.", "values": {"band_gap_eV": 1.48, "gap_type": "indirect", "valence_top_at": "zone-boundary point k = (0.5, 0.5, 0)", "conduction_bottom_at": "zone-boundary point k = (0, 0, 0.5)", "least_direct_gap_eV": 1.54, "least_direct_gap_at": "zone-boundary point k = (0, 0, 0.5)", "band_gap_with_spin_orbit_eV": 1.48}, "structure": {"cell": {"a": 16.632, "b": 4.18, "c": 10.998, "beta": 118.24}, "sites": [["La", "4i", 0.0849, 0, 0.4506], ["La", "4i", 0.3684, 0, 0.2148], ["O", "4i", 0.0799, 0, 0.6675], ["Br", "4i", 0.1591, 0, 0.0139], ["Br", "4i", 0.2659, 0, 0.3811], ["Br", "4i", 0.4477, 0, 0.7742]], "relaxed_in": "r²SCAN+rVV10", "starting_structure": "a calculated one from the Open Quantum Materials Database"}, "ground_state": {"method": "r²SCAN+rVV10", "program": "dft", "energy_above_hull_meV_per_atom": 25, "band_gap_eV": 1.13, "magnetic_order": "none"}, "notes_on_the_results": {"notes": ["Spin–orbit coupling doesn't change the gap in r²SCAN on this structure, and so is taken not to change HSE06's.", "The remaining notes are on the crystal's structure and ground state.", "The crystal's strongest bonds, judged by their lengths, formed layers before its relaxation, and now form a three-dimensional network."]}, "run_times": {"this_property": ["HSE06 single point with band energies (12 atoms, 54 k-points, bands at 5 k-points): 31 s on 16 vCPUs (Intel Xeon).", "r²SCAN single point, 2 runs (12 atoms): 11 s (36 k-points) and 24 s (120 k-points) on 4 vCPUs (Intel Xeon).", "r²SCAN single point with band energies (12 atoms, 36 k-points, bands at 87 k-points): 12 s on 16 vCPUs (Intel Xeon).", "r²SCAN single point with band energies (12 atoms, 36 k-points, bands at 32 k-points): 21 s on 4 vCPUs (Intel Xeon).", "r²SCAN+SOC single point with band energies (12 atoms, 36 k-points, with a search for the band edges over many further k-points): 23 s on 16 vCPUs (Intel Xeon).", "Together these used 21 vCPU-minutes.", "Of these, the runs added for a study of the band edges with spin–orbit coupling (methods run: r²SCAN, r²SCAN+SOC) used 13 vCPU-minutes.", "A calculation may also rest on runs that weren't added for it."]}}